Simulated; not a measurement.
{"series": "CH2CNHCH*, on the clean faces of conductors", "what_changes": "the face", "about": "These values are gathered from the members' own records, and the series may have further members that aren't given here. A pair of members is compared in the methods that have both. The methods disagree on it if two put it in opposite orders, each by more than any stated margin, and it's otherwise too close to tell if one is within that margin. Signs are counted likewise. A percentage is null where the mean size is within the margin. Agreement between methods doesn't show that they're right.", "quantities": [{"quantity": "the energy of 3 CH4(g) + NH3(g) → CH2CNHCH* + 5.5 H2(g), in eV", "methods_and_checks": ["Plane-wave PAW DFT. rev-vdW-DF2 made the structures and vibrations, from starts that learned potentials proposed, and r²SCAN+rVV10, optB88-vdW and RPBE are single points on those structures. optB88-vdW is close kin to rev-vdW-DF2, so their agreement shows little, and RPBE has no dispersion, so it binds large fragments too weakly. A star marks what is adsorbed. Each fragment is alone in its cell on a clean face, where a film that grows is crowded and rough. Energies are electronic, with no zero-point energy unless they say so. Against 9 binding energies of H, O and small molecules on Ru, Rh and Ir, derived from measurements, the mean absolute error was 0.33 eV (29% of the mean size) in rev-vdW-DF2, 0.49 (43%) in r²SCAN+rVV10, 0.33 (29%) in optB88-vdW and 0.29 (25%) in RPBE. In rev-vdW-DF2, all of them were too strong. RPBE's error is mostly that of NH₃ and two alkanes, which it binds too weakly or not at all. In rev-vdW-DF2, 7 differences between them of over 0.2 eV (0.61 on average) were 25% off, and 100% had the right sign. So rev-vdW-DF2 missed our pass mark (0.2 eV and 25%, with differences under 50% off and 85% right in sign). Trends between faces are barely tested. No measured case had a halogen, a precursor or a large ligand, or was on Mo or a compound."], "members": [{"member": "Co(0001)", "rev-vdW-DF2": 3.61, "r²SCAN+rVV10": 4.18, "optB88-vdW": 3.71, "RPBE": 5.37}, {"member": "CoSi(100)", "rev-vdW-DF2": 3.36, "r²SCAN+rVV10": 3.74, "optB88-vdW": 3.37, "RPBE": 4.7}, {"member": "Ni(111)", "rev-vdW-DF2": 3.63, "r²SCAN+rVV10": 4.05, "optB88-vdW": 3.7, "RPBE": 5.31}, {"member": "Rh(111)", "rev-vdW-DF2": 3.08, "r²SCAN+rVV10": 3.42, "optB88-vdW": 3.12, "RPBE": 4.62}, {"member": "Ru(0001)", "rev-vdW-DF2": 2.72, "r²SCAN+rVV10": 3.0, "optB88-vdW": 2.85, "RPBE": 4.39}], "agreement": {"margin": 0.05, "all methods but RPBE": {"on_each_member's_sign": {"agree": 5, "disagree": 0}, "on_each_pair's_order": {"agree": 9, "disagree": 0, "too_close_to_tell": 1}}, "all methods": {"on_each_member's_sign": {"agree": 5, "disagree": 0}, "on_each_pair's_order": {"agree": 9, "disagree": 0, "too_close_to_tell": 1}}, "r²SCAN+rVV10 against rev-vdW-DF2": {"on_each_member's_sign": {"agree": 5, "disagree": 0}, "on_each_pair's_order": {"agree": 9, "disagree": 0, "too_close_to_tell": 1}, "mean_difference": 0.398, "mean_absolute_difference_as_percent_of_the_mean_size": 12.1, "mean_absolute_difference_in_changes_between_members_as_percent_of_their_mean_size": 28.1}, "optB88-vdW against rev-vdW-DF2": {"on_each_member's_sign": {"agree": 5, "disagree": 0}, "on_each_pair's_order": {"agree": 9, "disagree": 0, "too_close_to_tell": 1}, "mean_difference": 0.07, "mean_absolute_difference_as_percent_of_the_mean_size": 2.1, "mean_absolute_difference_in_changes_between_members_as_percent_of_their_mean_size": 12.8}, "RPBE against rev-vdW-DF2": {"on_each_member's_sign": {"agree": 5, "disagree": 0}, "on_each_pair's_order": {"agree": 9, "disagree": 0, "too_close_to_tell": 1}, "mean_difference": 1.6, "mean_absolute_difference_as_percent_of_the_mean_size": 48.7, "mean_absolute_difference_in_changes_between_members_as_percent_of_their_mean_size": 41.7}}}]}